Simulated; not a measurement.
{"formula": "Ba2Pd6SnSi", "space_group": "C2/m", "property": "orbital make-up of the electronic states", "method": {"name": "r²SCAN, with Löwdin's projections of the states", "program": "our DFT code", "known_error": "In our tests on 61 crystals, our DFT code and VASP agreed within 0.05 eV on a centre and 1 point on a share nine times in ten, but another choice of orbitals often changes a share by 10 to 60% of itself, and typically moves a centre by 0.1 eV, or by 0.3 for an early metal's d and 0.7 for a metal's p."}, "notes": ["Our DFT code projects the states on free atoms' orbitals, made orthogonal by Löwdin's method, and our own script averages over energy, so counts and shares are approximate.", "A shell's centre is the mean energy of the middle 80% of its filled states, over all its element's atoms, and its marks are the means around their 10% and 90% points. Its count includes its share of the bonds, so a formally empty shell has one too.", "Energies are from the Fermi level, and states are counted down to −12 eV, or −17 for Ba 5p, Sn 5s, Sn 5p and Si 3p. A shell may have gaps between its marks, so its centre is a mean and needn't be a level. Weight in a distant band can pull a mark far out, and the centre too.", "Densities of states are of both spins, and are converged to about 5%, except beside narrow peaks and in dips. Those at the Fermi level are averaged over about 0.1 eV, so beside a steep edge they take in its tail.", "The rest of the states lies in shells that aren't named, such as most elements' outer s, or in no orbital, as between the atoms. Most metals' empty p shells aren't projected on, so their neighbours' counts and shares take in part of that weight.", "The empty d shell of Ba is projected on for the shares, and not for the counts.", "The d shell of Ba is wide enough to take in part of the neighbours' states, so its weight at the Fermi level can be too high.", "These states are calculated without spin–orbit coupling, which would split Ba 5p and Sn 5p."], "structure": {"cell": {"a": 12.016, "b": 5.835, "c": 8.118, "beta": 127.51}, "sites": [["Ba", "4i", 0.2515, 0, 0.8037], ["Pd", "4i", 0.2553, 0, 0.3668], ["Pd", "8j", 0.0369, 0.2502, 0.3045], ["Sn", "2a", 0, 0, 0], ["Si", "2d", 0, 0.5, 0.5]], "relaxed_in": "r²SCAN", "starting_structure": "a calculated one from the Alexandria database"}, "values": {"filled_shells": {"Ba 5p": {"electrons_per_atom": 6.0, "centre_eV": -13.6, "lower_mark_eV": -13.7, "upper_mark_eV": -13.2}, "Pd 4d": {"electrons_per_atom": 9.5, "centre_eV": -2.91, "lower_mark_eV": -4.5, "upper_mark_eV": -1.7}, "Sn 5s": {"electrons_per_atom": 1.4, "centre_eV": -7.94, "lower_mark_eV": -8.8, "upper_mark_eV": -3.5}, "Sn 5p": {"electrons_per_atom": 3.1, "centre_eV": -2.77, "lower_mark_eV": -5.2, "upper_mark_eV": -0.5}, "Si 3p": {"electrons_per_atom": 2.9, "centre_eV": -3.44, "lower_mark_eV": -5.7, "upper_mark_eV": -0.6}}, "states_at_the_fermi_level_per_eV_per_atom": 0.41, "mean_states_per_eV_per_atom_in_ranges_from_the_fermi_level": {"−1.5 to 0 eV": 0.43, "−0.3 to 0 eV": 0.41, "0 to 0.3 eV": 0.48, "0 to 1.5 eV": 0.39}, "shares_at_the_fermi_level_percent": {"Pd 4d": 32, "Sn 5p": 20, "Si 3p": 15, "Ba 5d": 12, "Sn 5s": 1, "the rest": 20}, "states_at_the_fermi_level_per_eV_per_atom_of_its_element": {"Ba 5d": 0.25, "Pd 4d": 0.22, "Sn 5s": 0.042, "Sn 5p": 0.81, "Si 3p": 0.63}}, "ground_state": {"method": "r²SCAN", "program": "our DFT code", "energy_above_hull_meV_per_atom": 29, "magnetic_order": "none"}, "notes_on_the_results": {"notes": ["Within 1.5 eV of the Fermi level the density of states, per eV and atom and averaged over about 0.1 eV, is highest (1.15) at the lower end of that range. Within 1.5 eV of the Fermi level it is lowest (0.19) at −0.50 eV."]}, "run_times": {"this_property": ["Our DFT code, r²SCAN single point with density of states, 2 runs (10 atoms, 7×7×7 k-mesh, 13×13×13 k-mesh for the density of states): 61 to 81 s each on 16 vCPUs (AMD EPYC).", "Of these, the runs added for the analysis of the shells (methods run: r²SCAN) used 16 vCPU-minutes.", "Of these, the runs added for the analysis of the Fermi level (methods run: r²SCAN) used 22 vCPU-minutes.", "A calculation may also rest on runs that weren't added for it."]}}